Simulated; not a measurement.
{"series": "Ions by the loss of Et from MEt2, in the gas", "what_changes": "the central atom, M", "about": "These values are gathered from the members' own records, and the series may have further members that aren't given here. A pair of members is compared in the methods that have both. The methods disagree on it if two put it in opposite orders, each by more than any stated margin, and it's otherwise too close to tell if one is within that margin. Signs are counted likewise. A percentage is null where the mean size is within the margin. Agreement between methods doesn't show that they're right.", "quantities": [{"quantity": "the threshold at 0 K of dissociative attachment, with the electron on what is lost, in eV", "methods_and_checks": ["A threshold is the least energy that an electron has to bring for the parts at rest, with no barrier or resonance calculated, and a negative one means that the step gives out energy. Single points in PySCF, in a triple-zeta basis with diffuse functions (quadruple zeta for CCSD(T)), on ωB97X-D3(BJ) structures, with a shared spin–orbit shift and, unless the value is vertical, zero-point energy. A member may never have been made. Each ion has the lowest form that any start reached. Other isomers weren't searched for, and may lie lower. Thresholds of attachment aren't checked against measurements."], "members": [{"member": "e⁻ + MgEt2 → MgEt + C2H5⁻", "ωB97M-V": 2.64, "PBE0-D3(BJ)": 2.54, "r²SCAN-D4": 2.46, "B2GP-PLYP-D3(BJ)": 2.6, "CCSD(T)": 2.62}, {"member": "e⁻ + ZnEt2 → ZnEt + C2H5⁻", "ωB97M-V": 3.05, "PBE0-D3(BJ)": 3.04, "r²SCAN-D4": 2.99, "B2GP-PLYP-D3(BJ)": 3.07, "CCSD(T)": 3.14}, {"member": "e⁻ + BEt2 → BEt + C2H5⁻", "ωB97M-V": 3.25, "PBE0-D3(BJ)": 3.7, "r²SCAN-D4": 3.72, "B2GP-PLYP-D3(BJ)": 3.45, "CCSD(T)": 3.19}, {"member": "e⁻ + AlEt2 → AlEt + C2H5⁻", "ωB97M-V": 1.79, "PBE0-D3(BJ)": 2.13, "r²SCAN-D4": 2.19, "B2GP-PLYP-D3(BJ)": 1.98, "CCSD(T)": 1.85}, {"member": "e⁻ + GaEt2 → GaEt + C2H5⁻", "ωB97M-V": 1.44, "PBE0-D3(BJ)": 1.66, "r²SCAN-D4": 1.69, "B2GP-PLYP-D3(BJ)": 1.57, "CCSD(T)": 1.45}, {"member": "e⁻ + InEt2 → InEt + C2H5⁻", "ωB97M-V": 1.17, "PBE0-D3(BJ)": 1.31, "r²SCAN-D4": 1.33, "B2GP-PLYP-D3(BJ)": 1.18, "CCSD(T)": 1.11}, {"member": "e⁻ + SiEt2 → SiEt + C2H5⁻", "ωB97M-V": 3.28, "PBE0-D3(BJ)": 3.24, "r²SCAN-D4": 3.14, "B2GP-PLYP-D3(BJ)": 3.23, "CCSD(T)": 3.21}, {"member": "e⁻ + GeEt2 → GeEt + C2H5⁻", "ωB97M-V": 2.78, "PBE0-D3(BJ)": 2.85, "r²SCAN-D4": 2.77, "B2GP-PLYP-D3(BJ)": 2.86, "CCSD(T)": 2.81}, {"member": "e⁻ + SnEt2 → SnEt + C2H5⁻", "ωB97M-V": 2.39, "PBE0-D3(BJ)": 2.46, "r²SCAN-D4": 2.37, "B2GP-PLYP-D3(BJ)": 2.47, "CCSD(T)": 2.42}, {"member": "e⁻ + PEt2 → PEt + C2H5⁻", "ωB97M-V": 3.09, "PBE0-D3(BJ)": 3.13, "r²SCAN-D4": 3.03, "B2GP-PLYP-D3(BJ)": 3.05, "CCSD(T)": 2.99}, {"member": "e⁻ + AsEt2 → AsEt + C2H5⁻", "ωB97M-V": 2.68, "PBE0-D3(BJ)": 2.78, "r²SCAN-D4": 2.7, "B2GP-PLYP-D3(BJ)": 2.71, "CCSD(T)": 2.62}, {"member": "e⁻ + SbEt2 → SbEt + C2H5⁻", "ωB97M-V": 2.37, "PBE0-D3(BJ)": 2.46, "r²SCAN-D4": 2.35, "B2GP-PLYP-D3(BJ)": 2.4, "CCSD(T)": 2.3}, {"member": "e⁻ + SeEt2 → SeEt + C2H5⁻", "ωB97M-V": 2.79, "PBE0-D3(BJ)": 2.92, "r²SCAN-D4": 2.82, "B2GP-PLYP-D3(BJ)": 2.86, "CCSD(T)": 2.84}, {"member": "e⁻ + TeEt2 → TeEt + C2H5⁻", "ωB97M-V": 2.35, "PBE0-D3(BJ)": 2.49, "r²SCAN-D4": 2.37, "B2GP-PLYP-D3(BJ)": 2.43, "CCSD(T)": 2.38}], "agreement": {"margin": 0.05, "all methods": {"on_each_member's_sign": {"agree": 14, "disagree": 0}, "on_each_pair's_order": {"agree": 82, "disagree": 1, "too_close_to_tell": 8}}, "PBE0-D3(BJ) against ωB97M-V": {"on_each_member's_sign": {"agree": 14, "disagree": 0}, "on_each_pair's_order": {"agree": 83, "disagree": 0, "too_close_to_tell": 8}, "mean_difference": 0.117, "mean_absolute_difference_as_percent_of_the_mean_size": 5.5, "mean_absolute_difference_in_changes_between_members_as_percent_of_their_mean_size": 21.8}, "r²SCAN-D4 against ωB97M-V": {"on_each_member's_sign": {"agree": 14, "disagree": 0}, "on_each_pair's_order": {"agree": 84, "disagree": 0, "too_close_to_tell": 7}, "mean_difference": 0.0614, "mean_absolute_difference_as_percent_of_the_mean_size": 5.2, "mean_absolute_difference_in_changes_between_members_as_percent_of_their_mean_size": 28.4}, "B2GP-PLYP-D3(BJ) against ωB97M-V": {"on_each_member's_sign": {"agree": 14, "disagree": 0}, "on_each_pair's_order": {"agree": 84, "disagree": 0, "too_close_to_tell": 7}, "mean_difference": 0.0564, "mean_absolute_difference_as_percent_of_the_mean_size": 3.0, "mean_absolute_difference_in_changes_between_members_as_percent_of_their_mean_size": 12.3}, "CCSD(T) against ωB97M-V": {"on_each_member's_sign": {"agree": 14, "disagree": 0}, "on_each_pair's_order": {"agree": 83, "disagree": 0, "too_close_to_tell": 8}, "mean_difference": -0.01, "mean_absolute_difference_as_percent_of_the_mean_size": 2.1, "mean_absolute_difference_in_changes_between_members_as_percent_of_their_mean_size": 9.5}}}, {"quantity": "the threshold at 0 K of dissociative ionisation, in eV", "methods_and_checks": ["A threshold is the least energy that an electron has to bring for the parts at rest, with no barrier or resonance calculated, and a negative one means that the step gives out energy. Single points in PySCF, in a triple-zeta basis with diffuse functions (quadruple zeta for CCSD(T)), on ωB97X-D3(BJ) structures, with a shared spin–orbit shift and, unless the value is vertical, zero-point energy. A member may never have been made. Each ion has the lowest form that any start reached. Other isomers weren't searched for, and may lie lower. The check that follows covers only the members that are marked as within it. On 16 measured thresholds of dissociative ionisation (of halomethanes, three hydrides and three carbonyls), ωB97M-V is off by a mean of 0.25 eV (2.1%), which passes the limit of 3% that was set beforehand, as do its trends."], "members": [{"member": "e⁻ + MgEt2 → MgEt⁺ + C2H5 + 2 e⁻", "ωB97M-V": 8.77, "PBE0-D3(BJ)": 8.66, "r²SCAN-D4": 8.56, "B2GP-PLYP-D3(BJ)": 8.66, "CCSD(T)": 8.79}, {"member": "e⁻ + ZnEt2 → ZnEt⁺ + C2H5 + 2 e⁻", "ωB97M-V": 9.78, "PBE0-D3(BJ)": 9.64, "r²SCAN-D4": 9.64, "B2GP-PLYP-D3(BJ)": 9.66, "CCSD(T)": 9.88}, {"member": "e⁻ + BEt2 → BEt⁺ (rearranged) + C2H5 + 2 e⁻", "note": "BEt⁺ has 1 new B–C contact at a bonding distance (1.81 Å). So this value isn't comparable with an intact ion's."}, {"member": "e⁻ + AlEt2 → AlEt⁺ + C2H5 + 2 e⁻", "ωB97M-V": 8.97, "PBE0-D3(BJ)": 9.07, "r²SCAN-D4": 9.01, "B2GP-PLYP-D3(BJ)": 9.03, "CCSD(T)": 9.19}, {"member": "e⁻ + GaEt2 → GaEt⁺ + C2H5 + 2 e⁻", "ωB97M-V": 8.57, "PBE0-D3(BJ)": 8.53, "r²SCAN-D4": 8.5, "B2GP-PLYP-D3(BJ)": 8.56, "CCSD(T)": 8.7}, {"member": "e⁻ + InEt2 → InEt⁺ + C2H5 + 2 e⁻", "ωB97M-V": 7.88, "PBE0-D3(BJ)": 7.75, "r²SCAN-D4": 7.67, "B2GP-PLYP-D3(BJ)": 7.72, "CCSD(T)": 7.89}, {"member": "e⁻ + SiEt2 → SiEt⁺ + C2H5 + 2 e⁻", "ωB97M-V": 9.6, "PBE0-D3(BJ)": 9.66, "r²SCAN-D4": 9.56, "B2GP-PLYP-D3(BJ)": 9.66, "CCSD(T)": 9.81}, {"member": "e⁻ + GeEt2 → GeEt⁺ + C2H5 + 2 e⁻", "ωB97M-V": 9.28, "PBE0-D3(BJ)": 9.28, "r²SCAN-D4": 9.22, "B2GP-PLYP-D3(BJ)": 9.34, "CCSD(T)": 9.46}, {"member": "e⁻ + SnEt2 → SnEt⁺ + C2H5 + 2 e⁻", "ωB97M-V": 8.81, "PBE0-D3(BJ)": 8.78, "r²SCAN-D4": 8.72, "B2GP-PLYP-D3(BJ)": 8.78, "CCSD(T)": 8.9}, {"member": "e⁻ + PEt2 → PEt⁺ + C2H5 + 2 e⁻", "ωB97M-V": 10.81, "PBE0-D3(BJ)": 10.79, "r²SCAN-D4": 10.67, "B2GP-PLYP-D3(BJ)": 10.85, "CCSD(T)": 10.96}, {"member": "e⁻ + AsEt2 → AsEt⁺ + C2H5 + 2 e⁻", "ωB97M-V": 10.77, "PBE0-D3(BJ)": 10.83, "r²SCAN-D4": 10.78, "B2GP-PLYP-D3(BJ)": 10.78, "CCSD(T)": 10.89}, {"member": "e⁻ + SbEt2 → SbEt⁺ + C2H5 + 2 e⁻", "ωB97M-V": 9.88, "PBE0-D3(BJ)": 9.91, "r²SCAN-D4": 9.86, "B2GP-PLYP-D3(BJ)": 9.84, "CCSD(T)": 9.93}]}, {"quantity": "the threshold at 0 K of dissociative attachment, with the electron on what remains, in eV", "methods_and_checks": ["A threshold is the least energy that an electron has to bring for the parts at rest, with no barrier or resonance calculated, and a negative one means that the step gives out energy. Single points in PySCF, in a triple-zeta basis with diffuse functions (quadruple zeta for CCSD(T)), on ωB97X-D3(BJ) structures, with a shared spin–orbit shift and, unless the value is vertical, zero-point energy. A member may never have been made. Each ion has the lowest form that any start reached. Other isomers weren't searched for, and may lie lower. Thresholds of attachment aren't checked against measurements."], "members": [{"member": "e⁻ + MgEt2 → MgEt⁻ + C2H5", "ωB97M-V": 1.54, "PBE0-D3(BJ)": 1.35, "r²SCAN-D4": 1.28, "B2GP-PLYP-D3(BJ)": 1.48, "CCSD(T)": 1.46}, {"member": "e⁻ + ZnEt2 → ZnEt⁻ + C2H5", "ωB97M-V": 2.03, "PBE0-D3(BJ)": 1.95, "r²SCAN-D4": 1.87, "B2GP-PLYP-D3(BJ)": 2.0, "CCSD(T)": 2.1}, {"member": "e⁻ + InEt2 → InEt⁻ + C2H5", "ωB97M-V": 0.76, "PBE0-D3(BJ)": 0.64, "r²SCAN-D4": 0.52, "B2GP-PLYP-D3(BJ)": 0.67, "CCSD(T)": 0.68}, {"member": "e⁻ + SiEt2 → SiEt⁻ + C2H5", "ωB97M-V": 2.27, "PBE0-D3(BJ)": 1.89, "r²SCAN-D4": 1.63, "B2GP-PLYP-D3(BJ)": 2.08, "CCSD(T)": 2.08}, {"member": "e⁻ + GeEt2 → GeEt⁻ + C2H5", "ωB97M-V": 1.78, "PBE0-D3(BJ)": 1.56, "r²SCAN-D4": 1.3, "B2GP-PLYP-D3(BJ)": 1.72, "CCSD(T)": 1.7}, {"member": "e⁻ + SnEt2 → SnEt⁻ + C2H5", "ωB97M-V": 1.28, "PBE0-D3(BJ)": 1.09, "r²SCAN-D4": 0.83, "B2GP-PLYP-D3(BJ)": 1.24, "CCSD(T)": 1.22}, {"member": "e⁻ + PEt2 → PEt⁻ + C2H5", "ωB97M-V": 2.07, "PBE0-D3(BJ)": 2.06, "r²SCAN-D4": 1.88, "B2GP-PLYP-D3(BJ)": 2.05, "CCSD(T)": 2.02}, {"member": "e⁻ + AsEt2 → AsEt⁻ + C2H5", "ωB97M-V": 1.64, "PBE0-D3(BJ)": 1.64, "r²SCAN-D4": 1.47, "B2GP-PLYP-D3(BJ)": 1.63, "CCSD(T)": 1.59}, {"member": "e⁻ + SbEt2 → SbEt⁻ + C2H5", "ωB97M-V": 1.07, "PBE0-D3(BJ)": 1.06, "r²SCAN-D4": 0.9, "B2GP-PLYP-D3(BJ)": 1.08, "CCSD(T)": 1.03}], "agreement": {"margin": 0.05, "all methods": {"on_each_member's_sign": {"agree": 9, "disagree": 0}, "on_each_pair's_order": {"agree": 30, "disagree": 5, "too_close_to_tell": 1}}, "PBE0-D3(BJ) against ωB97M-V": {"on_each_member's_sign": {"agree": 9, "disagree": 0}, "on_each_pair's_order": {"agree": 31, "disagree": 3, "too_close_to_tell": 2}, "mean_difference": -0.133, "mean_absolute_difference_as_percent_of_the_mean_size": 8.3, "mean_absolute_difference_in_changes_between_members_as_percent_of_their_mean_size": 24.3}, "r²SCAN-D4 against ωB97M-V": {"on_each_member's_sign": {"agree": 9, "disagree": 0}, "on_each_pair's_order": {"agree": 30, "disagree": 4, "too_close_to_tell": 2}, "mean_difference": -0.307, "mean_absolute_difference_as_percent_of_the_mean_size": 19.1, "mean_absolute_difference_in_changes_between_members_as_percent_of_their_mean_size": 32.3}, "B2GP-PLYP-D3(BJ) against ωB97M-V": {"on_each_member's_sign": {"agree": 9, "disagree": 0}, "on_each_pair's_order": {"agree": 34, "disagree": 0, "too_close_to_tell": 2}, "mean_difference": -0.0544, "mean_absolute_difference_as_percent_of_the_mean_size": 3.5, "mean_absolute_difference_in_changes_between_members_as_percent_of_their_mean_size": 10.7}, "CCSD(T) against ωB97M-V": {"on_each_member's_sign": {"agree": 9, "disagree": 0}, "on_each_pair's_order": {"agree": 34, "disagree": 0, "too_close_to_tell": 2}, "mean_difference": -0.0622, "mean_absolute_difference_as_percent_of_the_mean_size": 4.8}}}]}